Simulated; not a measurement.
{"formula": "Sr3Pd8In", "space_group": "R3m", "property": "optical response and colour of a metal", "method": {"name": "r²SCAN", "program": "dft", "known_error": "In our tests on 21 metals, its reflectance near 633 nm missed the measured one by 4 percentage points in the median, but by 19 to 28 in copper, TiN and AuAl₂, and in an earlier test by 38 in VN."}, "notes": ["The spectrum is that of independent particles, without local fields or spin–orbit coupling. The free electrons' damping isn't calculated, but taken as 0.1 eV. The transitions between bands are smeared by 0.1 eV, and their lifetimes, which would smooth peaks and dips, are left out.", "A reflectance is a flat surface's at normal incidence, and the colour is that of its mirror reflection in daylight. They and ε are means over polarisations. The film is free-standing and has that mean ε, and the sunlight is AM1.5G. The sphere is far smaller than the wavelength, and a value for a range is a mean over photon energy.", "The lowest plasmon is taken as the first energy at which ε₁ rises through zero with an ε₂ under 2, or under 5 if that zero is sharp. The strongest peak of energy loss can lie far higher. Over 8 eV ε₁ often grazes zero, so the plasmon can be many eV wide, and another zero could have counted. Its energy hasn't been tested against measurement."], "structure": {"cell": {"a": 5.489, "c": 26.941}, "sites": [["Sr", "3a", 0, 0, 0], ["Sr", "3a", 0, 0, 0.1272], ["Sr", "3a", 0, 0, 0.5071], ["Pd", "3a", 0, 0, 0.3149], ["Pd", "3a", 0, 0, 0.8155], ["Pd", "9b", 0.1664, 0.8336, 0.9003], ["Pd", "9b", 0.1682, 0.8318, 0.3971], ["In", "3a", 0, 0, 0.6298]], "relaxed_in": "r²SCAN", "starting_structure": "a calculated one from the Alexandria database"}, "values": {"unscreened_plasma_energy_of_free_electrons_eV": 2.78, "least_unscreened_plasma_energy_over_polarisations_eV": 2.49, "polarisation_of_plasmon_and_onset": "across c", "lowest_plasmon_eV": 8.71, "interband_onset_eV": null, "reflectance_percent": {"450 nm": 51, "550 nm": 56, "633 nm": 60, "650 nm": 61}, "permittivity_at_633_nm": {"ε1": -6.5, "ε2": 18}, "interband_ε2": {"0.5 eV": 28, "0.75 eV": 46, "1 eV": 44, "1.25 eV": 39, "1.5 eV": 35, "2 eV": 17, "3 eV": 9.9, "5 eV": 6.5}, "plasmonic_quality_−ε1/ε2_at_633_nm": 0.36, "colour_CIELAB": {"L*": 80, "a*": 2, "b*": 4, "C*": 5}, "sunlight_absorbed_by_an_opaque_piece_percent": 40, "daylight_through_a_10_nm_film_percent": 28, "width_of_hyperbolic_range_eV": 0.0, "absorption_of_a_small_sphere_in_water_um2_per_um3": {"400 to 700 nm": 20, "700 to 1350 nm": 4.1}, "mean_interband_ε2_from_800_to_2500_nm": 40}, "ground_state": {"method": "r²SCAN", "program": "dft", "energy_above_hull_meV_per_atom": 43, "magnetic_order": "none"}, "notes_on_the_results": {"notes": ["The free electrons' plasma energy is 2.78 eV (2.9 across c and 2.5 along c). The plasmon is given for light polarised across c, where the crystal conducts best. That polarisation's ε₁ first rises through zero at 0.45 eV, but with an ε₂ of 35 that is too damped to count as a plasmon. The lowest zero that is sharp, or has little loss, is the plasmon at 8.71 eV.", "Up to 8 eV, the mean ε₂ of the transitions between bands has a local peak of 49 at 0.9 eV. For light polarised across c, the ε₂ of the transitions between bands is already over 1 at 0.3 eV, the lowest energy that is looked at, so no onset is given. A clear window, in which it stays under 1 just above the plasmon, is looked for only where the plasmon lies under 5 eV.", "At 633 nm, depending on the polarisation, it reflects 59% across c and 62% along c, a contrast of 4 points by the unrounded values.", "The absorption of a small sphere of it in water has no strong, clear peak between 0.5 and 5 eV, but rises to 71 μm² per μm³ by 5 eV. The sphere's plasmon needs ε₁ near −3.5 and a small ε₂.", "From 0.36 eV to 0.44 eV, ε₁ is negative for one polarisation and positive for another. But to count as hyperbolic it has to be larger in size than ε₂ in both, and no such range is 0.05 eV wide. Within that stretch it comes nearest at 0.40 eV, where ε is −11 + 39i across c and 11 + 36i along c."]}, "run_times": {"this_property": ["r²SCAN single point with independent-particle optics (12 atoms, 256 k-points, 217 bands, k·p interpolation between the k-points): 4.3 min on 4 vCPUs (AMD EPYC)."]}}